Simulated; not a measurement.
{"formula": "Nb6Co7", "space_group": "R-3m", "property": "relaxed structure and formation energy", "method": {"name": "r²SCAN", "program": "dft", "known_error": "On magnetic metals in our tests, it missed measured formation enthalpies by 0.08 eV per atom and volumes by 2% on average."}, "notes": ["A learned potential took the relaxation's first steps, and DFT finished it. No distortion of lower symmetry was looked for, except any that an order of spins or orbitals brings, so the crystal may be unstable against one.", "The hull is built from a list of measured and predicted phases of these elements, in the same method. Most of those were relaxed by a learned potential and then loosely by DFT, which in a few left the potential's cell as it was.", "In our tests the cohesive energies of 22 transition metals missed by 0.4 eV per atom on average, and a compound carries its elements' errors in proportion.", "The states at the Fermi level are averaged over about 0.1 eV.", "A label such as Nb1 counts that element's sites, in the structure's order.", "The formation energy is relative to bcc Nb and ferromagnetic fcc Co (lower in r²SCAN than its usual form).", "Our list of phases has no other structure of this formula, so none was compared.", "r²SCAN puts the magnetic metals Cr, Fe and Co too low in energy beside many of their compounds, so one that has been made can seem unstable, most of all where that element is among its competing phases. In our tests, the formation energies of CoSb, Co₂P, Zr₂Co, HfCo₂, FeGe, FeSi and Cr₃Si lay about 0.1 to 0.2 eV per atom above measured ones, but those of Pt's alloys with Cr or Fe (CrPt₃, FePt, FePt₃ and Fe₃Pt) lay about as far below.", "r²SCAN can give a metal moments that are too large, or that the real one lacks, and can choose the wrong order."], "caution": "Some of these results are doubtful; see the notes after them.", "structure": {"cell": {"a": 4.857, "c": 26.46}, "sites": [["Nb", "6c", 0, 0, 0.1685], ["Nb", "6c", 0, 0, 0.3478], ["Nb", "6c", 0, 0, 0.451], ["Co", "3a", 0, 0, 0], ["Co", "18h", 0.1681, 0.8319, 0.925]], "relaxed_in": "r²SCAN", "before_relaxation": {"source": "a calculated one from the Materials Project", "space_group": "R-3m", "cell": {"a": 4.898, "c": 26.177}, "sites": [["Nb", "6c", 0, 0, 0.1654], ["Nb", "6c", 0, 0, 0.3438], ["Nb", "6c", 0, 0, 0.4489], ["Co", "3a", 0, 0, 0], ["Co", "18h", 0.1652, 0.8348, 0.924]]}}, "values": {"formation_energy_eV_per_atom": -0.081, "energy_above_hull_meV_per_atom": 37, "cohesive_energy_eV_per_atom": 5.59, "band_gap_eV": 0.0, "states_at_fermi_level_per_eV_per_atom": 0.88, "unenhanced_sommerfeld_coefficient_mJ_per_K2_per_mol_of_atoms": 2.08, "density_g_per_cm3": 8.94, "volume_Å3_per_atom": 13.86, "magnetic_order": "antiferromagnetic", "kind_of_order_is_decided_in_this_method": false, "net_moment_μB_per_formula_unit": 0.0, "dimensions_of_bonding": 3, "is_polar": false, "nearest_neighbours_Å": {"Co–Co": 2.41, "Nb–Nb": 2.59, "Nb–Co": 2.68}, "neighbours": {"Nb1": "6 Co (3 at 2.75 and 3 at 2.85 Å) and 9 Nb (3 at 2.81, 3 at 3.07 and 3 at 3.11 Å)", "Nb2": "4 Nb (1 at 2.73 and 3 at 2.91 Å) and 12 Co (3 at 2.75, 3 at 2.83 and 6 at 2.91 Å)", "Nb3": "8 Nb (2 at 2.59 to 2.73 and 6 at 3.07 to 3.11 Å) and 6 Co at 2.68 Å", "Co1": "6 Co at 2.44 Å and 6 Nb at 2.83 Å [icosahedron]", "Co2": "5 Co (2 at 2.41, 1 at 2.44 and 2 at 2.45 Å) and 7 Nb at 2.68 to 2.91 Å [icosahedron]"}, "lowest_mixture_of_other_formulas": [{"formula": "NbCo", "space_group": "Pm-3m", "share_of_atoms": 0.923, "formation_energy_eV_per_atom": -0.127, "structure_is_from": "the Materials Project"}, {"formula": "Co", "share_of_atoms": 0.077}], "energy_above_that_mixture_meV_per_atom": 37}, "notes_on_the_results": {"notes": ["The relaxed crystal is itself among the listed phases, one from the Materials Project, and the Materials Project or the COD lists a sample in its space group.", "The magnetic order is undecided, since the lowest states are too close to rank with confidence."]}, "run_times": {"relaxation_and_ground_state": ["r²SCAN single point, 12 runs (13 atoms): from 20 s (256 k-points, light settings) to 6.3 min (256 k-points, spin-polarised, light settings) on 4 vCPUs, summing to 41 min.", "r²SCAN single point, 16 runs (spin-polarised): from 20 s to 10 min (both of those: 26 atoms, 128 k-points, light settings) on 16 vCPUs, summing to 28 min.", "r²SCAN relaxation, 6 runs (spin-polarised): from 2.0 min (26 atoms, 128 k-points, 6 steps) to 12 min (13 atoms, 256 k-points, 8 steps) on 16 vCPUs, summing to 42 min.", "r²SCAN relaxation (13 atoms, 256 k-points, spin-polarised, 8 steps): 8.5 min on 4 vCPUs (AMD EPYC 9R45).", "r²SCAN relaxation, with its SCF unconverged (13 atoms, 256 k-points, spin-polarised, 1 step): 4.3 min on 16 vCPUs (Intel Xeon).", "r²SCAN single point with band energies (26 atoms, 256 k-points, bands at 88 k-points, spin-polarised): 4.1 min on 16 vCPUs (Intel Xeon).", "Together these used 24 vCPU-hours."]}}